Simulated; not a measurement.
{"formula": "Pd5AgP2", "space_group": "Immm", "property": "plasma frequency and Fermi velocity", "method": {"name": "r²SCAN", "program": "The DFT code and BoltzTraP2 26.3.1", "known_error": "In our tests on 28 metals, its plasma frequencies missed the measured ones by 13% in the median and were mostly too high, most of all in the magnets Fe and FeSn, at 1.7 and 2.6 times the measured."}, "notes": ["BoltzTraP2 interpolated the bands from 645 irreducible k-points. The sums over the Fermi surface are at 300 K, without spin–orbit coupling. The plasma frequency is Drude's, unscreened. All electrons are taken to have one mean free path λ, which isn't calculated. Correlations that make electrons heavier are left out."], "values": {"plasma_frequency_eV": 4.0, "rms_fermi_velocity_1e5_m_per_s": 4.94, "resistivity_times_mean_free_path_1e-16_ohm_m2": 16.6, "lowest_plasma_frequency_eV": 3.83, "highest_plasma_frequency_eV": 4.1, "resistivity_times_mean_free_path_along_best_axis_1e-16_ohm_m2": 15.5, "resistivity_times_mean_free_path_along_worst_axis_1e-16_ohm_m2": 18.9}, "structure": {"cell": {"a": 3.636, "b": 6.191, "c": 11.141}, "sites": [["Pd", "2a", 0, 0, 0], ["Pd", "8l", 0, 0.2582, 0.3537], ["Ag", "2d", 0.5, 0, 0.5], ["P", "4i", 0, 0, 0.2061]], "relaxed_in": "r²SCAN", "starting_structure": "a calculated one from the Alexandria database"}, "ground_state": {"method": "r²SCAN", "program": "dft", "energy_above_hull_meV_per_atom": 46, "magnetic_order": "none"}, "notes_on_the_results": {"notes": ["The plasma frequency is 4.10 eV along c, 4.06 along a and 3.83 along b, with a root mean square of 4.00. On their own k-mesh, these sums have 0.39 states per eV and atom at the Fermi level.", "The resistivity times λ is 15.5 × 10⁻¹⁶ Ω m² along c, 15.9 along a and 18.9 along b, with a harmonic mean of 16.6."]}, "run_times": {"this_property": ["r²SCAN single point with band energies (8 atoms, 432 k-points, bands at 98 k-points): 19 s on 4 vCPUs (AMD EPYC).", "r²SCAN single point with band energies, 4 runs (8 atoms, 432 k-points): from 11 s (bands at 290 k-points) to 13 s (bands at 645 k-points) on 16 vCPUs (AMD EPYC), summing to 48 s.", "BoltzTraP2, band interpolation and Boltzmann transport, 3 runs (8 atoms): from 5 s (5 bands, 98 irreducible k-points) to 7 s (6 bands, 645 irreducible k-points) on 4 vCPUs (AMD EPYC), summing to 19 s.", "Together these used 15 vCPU-minutes."]}}